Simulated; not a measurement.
{"formula": "C6H4AgN5", "space_group": "P-1", "property": "electric field gradients and quadrupole couplings", "method": {"name": "r²SCAN+rVV10", "program": "dft", "known_error": "In our tests on 74 crystals, 83 quadrupole couplings of various elements lay typically 10% from the measured ones, and within 25% four times in five, though small ones can be far off."}, "notes": ["The gradients are for atoms at rest. Vzz is the tensor's principal value of largest size. A coupling is the size of eQVzz/h, for the isotope's tabulated quadrupole moment Q (Stone, IAEA, INDC(NDS)-0833, 2021). A site's number counts its element's sites in the structure's order.", "Our tests had no ²H, and no ¹⁴N in a molecule. Where water or a CH₃, NH₃ or NH₄ group turns, a measured coupling is an average, and can be far smaller.", "The remaining notes are on the crystal's structure and ground state.", "The gap in r²SCAN+rVV10 is typically 20 to 30% too narrow, by our tests."], "caution": "Some of these results are doubtful; see the notes after them.", "values": {"sites": {"Ag": {"Vzz_1e21_V_per_m2": 10.4, "asymmetry": 0.66}, "C1": {"Vzz_1e21_V_per_m2": 2.35, "asymmetry": 0.6}, "C2": {"Vzz_1e21_V_per_m2": 3.14, "asymmetry": 0.72}, "C3": {"Vzz_1e21_V_per_m2": -1.47, "asymmetry": 0.73}, "C4": {"Vzz_1e21_V_per_m2": 2.73, "asymmetry": 0.76}, "C5": {"Vzz_1e21_V_per_m2": 3.67, "asymmetry": 0.05}, "C6": {"Vzz_1e21_V_per_m2": 2.98, "asymmetry": 0.08}, "N1": {"Vzz_1e21_V_per_m2": -7.9, "asymmetry": 0.27, "Vzz_axis": "at 58° to its shortest bond (to C)", "isotope": "14N", "quadrupole_coupling_size_MHz": 3.9, "highest_NQR_line_MHz": 3.2}, "N2": {"Vzz_1e21_V_per_m2": -7.47, "asymmetry": 0.57, "Vzz_axis": "at 66° to its shortest bond (to N)", "isotope": "14N", "quadrupole_coupling_size_MHz": 3.69, "highest_NQR_line_MHz": 3.29}, "N3": {"Vzz_1e21_V_per_m2": -6.42, "asymmetry": 0.97, "Vzz_axis": "at 54° to its shortest bond (to N)", "isotope": "14N", "quadrupole_coupling_size_MHz": 3.17, "highest_NQR_line_MHz": 3.15}, "N4": {"Vzz_1e21_V_per_m2": -8.76, "asymmetry": 0.36, "Vzz_axis": "at 65° to its shortest bond (to N)", "isotope": "14N", "quadrupole_coupling_size_MHz": 4.33, "highest_NQR_line_MHz": 3.64}, "N5": {"Vzz_1e21_V_per_m2": -6.92, "asymmetry": 0.79, "Vzz_axis": "at 53° to its shortest bond (to N)", "isotope": "14N", "quadrupole_coupling_size_MHz": 3.42, "highest_NQR_line_MHz": 3.24}, "H1": {"Vzz_1e21_V_per_m2": 2.68, "asymmetry": 0.08, "isotope": "2H", "quadrupole_coupling_size_MHz": 0.186, "highest_NQR_line_MHz": 0.143}, "H2": {"Vzz_1e21_V_per_m2": 2.85, "asymmetry": 0.09, "isotope": "2H", "quadrupole_coupling_size_MHz": 0.197, "highest_NQR_line_MHz": 0.152}, "H3": {"Vzz_1e21_V_per_m2": 2.9, "asymmetry": 0.05, "isotope": "2H", "quadrupole_coupling_size_MHz": 0.2, "highest_NQR_line_MHz": 0.153}, "H4": {"Vzz_1e21_V_per_m2": 2.85, "asymmetry": 0.06, "isotope": "2H", "quadrupole_coupling_size_MHz": 0.197, "highest_NQR_line_MHz": 0.151}}}, "structure": {"cell": {"a": 6.23, "b": 7.463, "c": 7.937, "alpha": 77.89, "beta": 77.11, "gamma": 67.68}, "sites": [["Ag", "2i", 0.2204, 0.1534, 0.4001], ["C", "2i", 0.008, 0.2815, 0.9505], ["C", "2i", 0.1168, 0.5667, 0.1659], ["C", "2i", 0.12, 0.8022, 0.8978], ["C", "2i", 0.2237, 0.4579, 0.6633], ["C", "2i", 0.2516, 0.2236, 0.9207], ["C", "2i", 0.3616, 0.3111, 0.7734], ["N", "2i", 0.0123, 0.478, 0.3046], ["N", "2i", 0.0296, 0.9153, 0.7568], ["N", "2i", 0.2118, 0.9505, 0.6499], ["N", "2i", 0.3501, 0.7689, 0.8798], ["N", "2i", 0.4024, 0.8628, 0.724], ["H", "2i", 0.3074, 0.5098, 0.1412], ["H", "2i", 0.301, 0.5317, 0.547], ["H", "2i", 0.3521, 0.1131, 1.013], ["H", "2i", 0.4483, 0.7342, 0.2543]], "relaxed_in": "r²SCAN+rVV10", "starting_structure": "a measured one from the Crystallography Open Database"}, "ground_state": {"method": "r²SCAN+rVV10", "program": "dft", "energy_above_hull_meV_per_atom": 303, "magnetic_order": "none"}, "notes_on_the_results": {"notes": ["By Löwdin's projections, N1's p orbital along the axis of Vzz holds 1.59 electrons, and the two across it 1.17 each on average; N2's p orbital along the axis of Vzz holds 1.53 electrons, and the two across it 1.14 each on average; N4's p orbital along the axis of Vzz holds 1.54 electrons, and the two across it 1.12 each on average. These counts move charge from anions to cations, so they compare only between sites with like neighbours, and to about 0.03 electron. In our tests such counts followed large changes of a gradient, but not always those of about 10%.", "Where the asymmetry is near 1, Vzz's sign and axis say little.", "The remaining notes are on the crystal's structure and ground state.", "Its volume ends 7% smaller than in the measured structure from which it began. The calculation leaves out thermal and zero-point expansion."]}, "run_times": {"this_property": ["r²SCAN+rVV10 single point with electric field gradients (32 atoms, 120 k-points): 15 s on 16 vCPUs (AMD EPYC).", "r²SCAN+rVV10 single point (32 atoms, 120 k-points): 22 s on 16 vCPUs (AMD EPYC).", "Together these used 9.9 vCPU-minutes."]}}